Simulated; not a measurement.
{"formula": "SrPd11Si", "space_group": "C2/m", "property": "orbital make-up of the electronic states", "method": {"name": "r²SCAN, with Löwdin's projections of the states", "program": "our DFT code", "known_error": "In our tests on 61 crystals, our DFT code and VASP agreed within 0.05 eV on a centre and 1 point on a share nine times in ten, but another choice of orbitals often changes a share by 10 to 60% of itself, and typically moves a centre by 0.1 eV, or by 0.3 for an early metal's d and 0.7 for a metal's p."}, "notes": ["Our DFT code projects the states on free atoms' orbitals, made orthogonal by Löwdin's method, and our own script averages over energy, so counts and shares are approximate.", "A shell's centre is the mean energy of the middle 80% of its filled states, over all its element's atoms, and its marks are the means around their 10% and 90% points. Its count includes its share of the bonds, so a formally empty shell has one too.", "Energies are from the Fermi level, and states are counted down to −12 eV, or −17 for Si 3p. A shell may have gaps between its marks, so its centre is a mean and needn't be a level. Weight in a distant band can pull a mark far out, and the centre too.", "Densities of states are of both spins, and are converged to about 5%, except beside narrow peaks and in dips. Those at the Fermi level are averaged over about 0.1 eV, so beside a steep edge they take in its tail.", "The rest of the states lies in shells that aren't named, such as most elements' outer s, or in no orbital, as between the atoms. Most metals' empty p shells aren't projected on, so their neighbours' counts and shares take in part of that weight.", "The empty d shell of Sr is projected on for the shares, and not for the counts.", "The d shell of Sr is wide enough to take in part of the neighbours' states, so its weight at the Fermi level can be too high."], "structure": {"cell": {"a": 5.184, "b": 12.909, "c": 6.698, "beta": 107.45}, "sites": [["Sr", "2a", 0, 0, 0], ["Pd", "2c", 0, 0, 0.5], ["Pd", "4e", 0.25, 0.25, 0], ["Pd", "8j", 0.0844, 0.3913, 0.2448], ["Pd", "8j", 0.1356, 0.1802, 0.3486], ["Si", "2d", 0, 0.5, 0.5]], "relaxed_in": "r²SCAN", "starting_structure": "a calculated one from the Alexandria database"}, "values": {"filled_shells": {"Pd 4d": {"electrons_per_atom": 9.4, "centre_eV": -2.49, "lower_mark_eV": -4.5, "upper_mark_eV": -0.6}, "Si 3p": {"electrons_per_atom": 2.5, "centre_eV": -4.34, "lower_mark_eV": -5.9, "upper_mark_eV": -1.4}}, "states_at_the_fermi_level_per_eV_per_atom": 0.89, "mean_states_per_eV_per_atom_in_ranges_from_the_fermi_level": {"−1.5 to 0 eV": 1.67, "−0.3 to 0 eV": 1.29, "0 to 0.3 eV": 0.49, "0 to 1.5 eV": 0.36}, "shares_at_the_fermi_level_percent": {"Pd 4d": 88, "Si 3p": 2, "Sr 4d": 1, "the rest": 9}, "states_at_the_fermi_level_per_eV_per_atom_of_its_element": {"Sr 4d": 0.17, "Pd 4d": 0.92, "Si 3p": 0.2}}, "ground_state": {"method": "r²SCAN", "program": "our DFT code", "energy_above_hull_meV_per_atom": 32, "magnetic_order": "none"}, "notes_on_the_results": {"notes": ["Within 1.5 eV of the Fermi level the density of states, per eV and atom and averaged over about 0.1 eV, is highest (2.07) at −0.75 eV. Within 1.5 eV of the Fermi level it is lowest (0.28) at +1.25 eV."]}, "run_times": {"this_property": ["Our DFT code, r²SCAN single point with density of states, 2 runs (13 atoms, 384 k-points, 2,156-point k-mesh for the density of states): 1.9 to 2.2 min each on 16 vCPUs (Intel Xeon).", "Of these, the runs added for the analysis of the shells (methods run: r²SCAN) used 31 vCPU-minutes.", "Of these, the runs added for the analysis of the Fermi level (methods run: r²SCAN) used 36 vCPU-minutes.", "A calculation may also rest on runs that weren't added for it."]}}